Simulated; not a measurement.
{"formula": "Mn3(PO4)2", "space_group": "P2_1/c", "property": "orbital make-up of the electronic states", "method": {"name": "r²SCAN+U (U = 1.7 eV on Mn), with Löwdin's projections of the states", "program": "our DFT code", "known_error": "In our tests on eleven compounds of Cr to Ni, VASP's U, which acts on other orbitals than our DFT code's, gave the d states 1 to 9 points more of the valence edge, in one made the lowest empty state another band's, and moved the d states' centre up by up to 0.4 eV and the anion's p down by up to 0.6 in the five where those were compared, while another choice of orbitals often changes a share by 10 to 60% of itself."}, "notes": ["Our DFT code projects the states on free atoms' orbitals, made orthogonal by Löwdin's method, and our own script averages over energy, so counts and shares are approximate.", "A shell's centre is the mean energy of the middle 80% of its filled states, over all its element's atoms, and its marks are the means around their 10% and 90% points. Its count includes its share of the bonds, so a formally empty shell has one too.", "What a shell has below the lowest energy that is counted, as in the 2s bands of N, O and F, is left out, so its count can be short.", "Energies are from the valence-band top, and states are counted down to −12 eV. A shell may have gaps between its marks, so its centre is a mean and needn't be a level. Weight in a distant band can pull a mark far out, and the centre too.", "The U lowers the filled states of the shell that it acts on and raises the empty ones, so these figures depend on its size.", "The shares of the highest filled and the lowest empty state are means over any states that are degenerate with them. Those within 0.3 eV can differ, since a flatter band nearby can outweigh that state.", "The remaining notes are on the crystal's structure and ground state.", "In our tests on oxides of divalent Mn or Ni, the gap in r²SCAN with a U was mostly too narrow, by up to 1.8 eV.", "r²SCAN+U can choose the wrong magnetic order, or give one to a crystal that really has none."], "caution": "Some of these results are doubtful; see the notes after them.", "values": {"filled_shells": {"Mn 3d": {"electrons_per_atom": 5.2, "centre_eV": -2.57, "lower_mark_eV": -5.1, "upper_mark_eV": -0.8}, "P 3p": {"electrons_per_atom": 1.0, "centre_eV": -6.51, "lower_mark_eV": -7.3, "upper_mark_eV": -3.7}, "O 2p": {"electrons_per_atom": 5.1, "centre_eV": -4.29, "lower_mark_eV": -7.5, "upper_mark_eV": -1.6}}, "shares_within_0.3_eV_of_the_valence_band_top_percent": {"Mn 3d": 52, "O 2p": 41, "P 3p": 1, "the rest": 6}, "shares_within_0.3_eV_of_the_conduction_band_bottom_percent": {"Mn 3d": 5, "O 2p": 3, "P 3p": 1, "the rest": 92}, "shares_of_the_highest_filled_state_percent": {"Mn 3d": 52, "O 2p": 41, "the rest": 7}, "shares_of_the_lowest_empty_state_percent": {"Mn 3d": 4, "P 3p": 1, "O 2p": 1, "the rest": 94}, "other_spins_edge_below_the_valence_band_top_eV": 0.24, "other_spins_edge_above_the_conduction_band_bottom_eV": 0.35, "top_and_bottom_have_opposite_spins": true}, "structure": {"cell": {"a": 8.793, "b": 11.509, "c": 6.261, "beta": 98.9}, "sites": [["Mn", "4e", 0.0581, 0.115, 0.1514], ["Mn", "4e", 0.2744, 0.0747, 0.6686], ["Mn", "4e", 0.3656, 0.6944, 0.6261], ["P", "4e", 0.0875, 0.6393, 0.888], ["P", "4e", 0.3929, 0.086, 0.1922], ["O", "4e", 0.0646, 0.205, 0.604], ["O", "4e", 0.0722, 0.5678, 0.6765], ["O", "4e", 0.1251, 0.567, 0.0952], ["O", "4e", 0.2186, 0.7272, 0.8745], ["O", "4e", 0.2711, 0.0819, 0.9874], ["O", "4e", 0.2992, 0.1243, 0.3678], ["O", "4e", 0.4677, 0.5348, 0.7413], ["O", "4e", 0.4819, 0.6766, 0.3321]], "relaxed_in": "r²SCAN+U (U = 1.7 eV on Mn)", "starting_structure": "a calculated one from the Materials Project"}, "ground_state": {"method": "r²SCAN+U", "program": "our DFT code", "energy_above_hull_meV_per_atom": 0, "magnetic_order": "ferrimagnetic", "kind_of_order_is_decided_in_this_method": false}, "notes_on_the_results": {"notes": ["The rest of the states lies in shells that aren't named, such as most elements' outer s, or in no orbital, as between the atoms. At the conduction-band bottom it is so large that the named shells are a poor description. Most metals' empty p shells aren't projected on, so their neighbours' counts and shares take in part of that weight.", "The remaining notes are on the crystal's structure and ground state.", "The magnetic order is undecided, since the lowest states are too close to rank with confidence.", "The gap depends on the order: in r²SCAN+U and on the same k-points, another state, with opposed spins and no net moment, has a gap that is 0.22 eV wider."]}, "run_times": {"this_property": ["Our DFT code, r²SCAN+U single point with density of states (52 atoms, 36 k-points, 315-point k-mesh for the density of states, spin-polarised): 6.9 min on 16 vCPUs (AMD EPYC)."]}}